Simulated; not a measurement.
{"formula": "MgZnGeO4", "space_group": "P4_122", "property": "band gap", "method": {"name": "HSE06, without phonons or spin–orbit coupling, but for the values that name the coupling", "program": "dft"}, "structure": {"cell": {"a": 5.895, "c": 8.255}, "sites": [["Mg", "4a", 0, 0.2494, 0], ["Zn", "4c", 0.249, 0.249, 0.375], ["Ge", "4b", 0.5, 0.246, 0], ["O", "8d", 0.0327, 0.2676, 0.7504], ["O", "8d", 0.2679, 0.4812, 0.9809]], "relaxed_in": "r²SCAN", "starting_structure": "a calculated one from the Open Quantum Materials Database"}, "values": {"band_gap_eV": 4.73, "gap_type": "indirect", "valence_top_at": "X", "conduction_bottom_at": "Γ", "least_direct_gap_eV": 4.83, "least_direct_gap_at": "Γ", "band_gap_with_spin_orbit_eV": 4.73}, "ground_state": {"method": "r²SCAN", "program": "dft", "energy_above_hull_meV_per_atom": 0, "band_gap_eV": 3.53, "magnetic_order": "none"}, "notes_on_the_results": {"notes": ["Spin–orbit coupling doesn't change the gap in r²SCAN on this structure, and so is taken not to change HSE06's."], "on_the_method": {"known_error": "In our tests on crystals other than halides to which it gave 4 to 6 eV, HSE06 missed 14 measured band gaps by 0.4 eV on average, nearly always too narrow, and 28 edges of absorption by as much, either way."}}, "run_times": {"this_property": ["HSE06 single point (28 atoms, 32 k-points): 27 s on 16 vCPUs (AMD EPYC).", "r²SCAN+SOC single point with band energies (28 atoms, 36 k-points, with a search for the band edges over many further k-points): 82 s on 16 vCPUs (AMD EPYC).", "Together these used 29 vCPU-minutes.", "Of these, the runs added for a study of the band edges with spin–orbit coupling (methods run: r²SCAN+SOC) used 22 vCPU-minutes.", "A calculation may also rest on runs that weren't added for it."]}}